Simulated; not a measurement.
{"formula": "Nd3Ni13B2", "space_group": "P6/mmm", "property": "orbital make-up of the electronic states", "method": {"name": "r²SCAN, with Löwdin's projections of the states", "program": "our DFT code", "known_error": "In our tests on 61 crystals, our DFT code and VASP agreed within 0.05 eV on a centre and 1 point on a share nine times in ten, but another choice of orbitals often changes a share by 10 to 60% of itself, and typically moves a centre by 0.1 eV, or by 0.3 for an early metal's d and 0.7 for a metal's p."}, "notes": ["Our DFT code projects the states on free atoms' orbitals, made orthogonal by Löwdin's method, and our own script averages over energy, so counts and shares are approximate.", "A shell's centre is the mean energy of the middle 80% of its filled states, over all its element's atoms, and its marks are the means around their 10% and 90% points. Its count includes its share of the bonds, so a formally empty shell has one too.", "Energies are from the Fermi level, and states are counted down to −12 eV, or −17 for Nd 5d and B 2p. A shell may have gaps between its marks, so its centre is a mean and needn't be a level. Weight in a distant band can pull a mark far out, and the centre too.", "Densities of states are of both spins, and are converged to about 5%, except beside narrow peaks and in dips. Those at the Fermi level are averaged over about 0.1 eV, so beside a steep edge they take in its tail.", "The rest of the states lies in shells that aren't named, such as most elements' outer s, or in no orbital, as between the atoms. Most metals' empty p shells aren't projected on, so their neighbours' counts and shares take in part of that weight.", "The d shell of Nd is wide enough to take in part of the neighbours' states, so its weight in the filled states and at the Fermi level can be too high.", "The remaining notes are on the crystal's structure and ground state.", "Nd is calculated as trivalent, with its 4f electrons held in the core, so their moment and levels are left out. Its PAW file is pslibrary's, regenerated with an added f projector that was set by agreement with VASP."], "caution": "The crystal's structure or ground state is in some doubt; see the notes after the results.", "structure": {"cell": {"a": 4.995, "c": 10.829}, "sites": [["Nd", "1a", 0, 0, 0], ["Nd", "2e", 0, 0, 0.3276], ["Ni", "3g", 0.5, 0, 0.5], ["Ni", "4h", "1/3", "2/3", 0.3196], ["Ni", "6i", 0.5, 0, 0.1329], ["B", "2c", "1/3", "2/3", 0]], "relaxed_in": "r²SCAN", "starting_structure": "a measured one from the Crystallography Open Database"}, "values": {"filled_shells": {"Nd 5d": {"electrons_per_atom": 2.5, "centre_eV": -2.94, "lower_mark_eV": -5.8, "upper_mark_eV": -0.9}, "Ni 3d": {"electrons_per_atom": 8.8, "centre_eV": -2.02, "lower_mark_eV": -3.7, "upper_mark_eV": -0.7}, "B 2p": {"electrons_per_atom": 2.6, "centre_eV": -4.32, "lower_mark_eV": -6.5, "upper_mark_eV": -1.3}}, "states_at_the_fermi_level_per_eV_per_atom": 0.52, "mean_states_per_eV_per_atom_in_ranges_from_the_fermi_level": {"−1.5 to 0 eV": 1.64, "−0.3 to 0 eV": 0.59, "0 to 0.3 eV": 0.58, "0 to 1.5 eV": 0.55}, "shares_at_the_fermi_level_percent": {"Ni 3d": 72, "Nd 5d": 9, "B 2p": 4, "the rest": 15}, "states_at_the_fermi_level_per_eV_per_atom_of_its_element": {"Nd 5d": 0.29, "Ni 3d": 0.51, "B 2p": 0.18}}, "ground_state": {"method": "r²SCAN", "program": "our DFT code", "energy_above_hull_meV_per_atom": 3, "magnetic_order_without_4f_moments": "antiferromagnetic", "kind_of_order_is_decided_in_this_method": false}, "notes_on_the_results": {"notes": ["Within 1.5 eV of the Fermi level the density of states, per eV and atom and averaged over about 0.1 eV, is highest (2.34) at −1.40 eV. Within 1.5 eV of the Fermi level it is lowest (0.40) at +0.90 eV.", "The remaining notes are on the crystal's structure and ground state.", "The magnetic order is undecided, since the lowest states are too close to rank with confidence. DFT often gives a metal weak moments, outside its 4f shells, that the real one lacks, so this one's may not be real. In the real crystal, ordered 4f spins can induce such weak moments, and set their order."]}, "run_times": {"this_property": ["Our DFT code, r²SCAN single point with density of states (36 atoms, 192 k-points, 675-point k-mesh for the density of states, spin-polarised): 2.1 min on 16 vCPUs (AMD EPYC)."]}}